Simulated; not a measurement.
{"formula": "La5ZnIn4", "space_group": "P4/mmm", "property": "orbital make-up of the electronic states", "method": {"name": "r²SCAN, with Löwdin's projections of the states", "program": "our DFT code", "known_error": "In our tests on 61 crystals, our DFT code and VASP agreed within 0.05 eV on a centre and 1 point on a share nine times in ten, but another choice of orbitals often changes a share by 10 to 60% of itself, and typically moves a centre by 0.1 eV, or by 0.3 for an early metal's d and 0.7 for a metal's p."}, "notes": ["Our DFT code projects the states on free atoms' orbitals, made orthogonal by Löwdin's method, and our own script averages over energy, so counts and shares are approximate.", "A shell's centre is the mean energy of the middle 80% of its filled states, over all its element's atoms, and its marks are the means around their 10% and 90% points. Its count includes its share of the bonds, so a formally empty shell has one too.", "In our tests against measurement (in arXiv:1505.05245 and arXiv:2007.11150), r²SCAN put the d states of Zn and Cd 1.6 to 3.2 eV too high.", "Energies are from the Fermi level, and states are counted down to −12 eV, or −17 for La 5d, Zn 3d, In 5s and In 5p. A shell may have gaps between its marks, so its centre is a mean and needn't be a level. Weight in a distant band can pull a mark far out, and the centre too.", "Densities of states are of both spins, and are converged to about 5%, except beside narrow peaks and in dips. Those at the Fermi level are averaged over about 0.1 eV, so beside a steep edge they take in its tail.", "The rest of the states lies in shells that aren't named, such as most elements' outer s, or in no orbital, as between the atoms. Most metals' empty p shells aren't projected on, so their neighbours' counts and shares take in part of that weight.", "The d shell of La is wide enough to take in part of the neighbours' states, so its weight in the filled states and at the Fermi level can be too high.", "The f shell of La is empty in the free atom, so its count is mixed in from other states, and its weight in the filled states and at the Fermi level depends much on the projection.", "These states are calculated without spin–orbit coupling, which would split In 5p."], "caution": "The crystal's structure or ground state is in some doubt; see the notes after the results.", "values": {"filled_shells": {"La 5d": {"electrons_per_atom": 2.3, "centre_eV": -1.62, "lower_mark_eV": -5.0, "upper_mark_eV": -0.2}, "La 4f": {"electrons_per_atom": 0.1, "centre_eV": -0.91, "lower_mark_eV": -3.3, "upper_mark_eV": -0.2}, "Zn 3d": {"electrons_per_atom": 9.9, "centre_eV": -7.11, "lower_mark_eV": -7.2, "upper_mark_eV": -7.0}, "In 5s": {"electrons_per_atom": 1.2, "centre_eV": -5.26, "lower_mark_eV": -6.2, "upper_mark_eV": -3.4}, "In 5p": {"electrons_per_atom": 2.0, "centre_eV": -1.36, "lower_mark_eV": -3.5, "upper_mark_eV": -0.3}}, "states_at_the_fermi_level_per_eV_per_atom": 0.61, "mean_states_per_eV_per_atom_in_ranges_from_the_fermi_level": {"−1.5 to 0 eV": 0.84, "−0.3 to 0 eV": 0.98, "0 to 0.3 eV": 0.5, "0 to 1.5 eV": 1.07}, "shares_at_the_fermi_level_percent": {"La 5d": 65, "In 5p": 21, "La 4f": 6, "In 5s": 2, "the rest": 6}, "states_at_the_fermi_level_per_eV_per_atom_of_its_element": {"La 5d": 0.79, "La 4f": 0.073, "Zn 3d": 0.013, "In 5s": 0.033, "In 5p": 0.32}}, "structure": {"cell": {"a": 3.831, "c": 20.495}, "sites": [["La", "1a", 0, 0, 0], ["La", "2g", 0, 0, 0.2069], ["La", "2g", 0, 0, 0.4129], ["Zn", "1d", 0.5, 0.5, 0.5], ["In", "2h", 0.5, 0.5, 0.1038], ["In", "2h", 0.5, 0.5, 0.3113]], "relaxed_in": "r²SCAN", "starting_structure": "a calculated one from the Alexandria database"}, "ground_state": {"method": "r²SCAN", "program": "our DFT code", "energy_above_hull_meV_per_atom": 18, "magnetic_order": "ferrimagnetic", "kind_of_order_is_decided_in_this_method": false}, "notes_on_the_results": {"notes": ["Within 1.5 eV of the Fermi level the density of states, per eV and atom and averaged over about 0.1 eV, is highest (1.67) at the upper end of that range. Within 1.5 eV of the Fermi level it is lowest (0.47) at +0.35 eV.", "The remaining notes are on the crystal's structure and ground state.", "The magnetic order is undecided, since the lowest states are too close to rank with confidence. DFT often gives a metal weak moments that the real one lacks, so this one's may not be real."]}, "run_times": {"this_property": ["Our DFT code, r²SCAN single point with density of states, 2 runs (10 atoms, 1,156-point k-mesh for the density of states, spin-polarised): 72 s (243 k-points) and 89 s (588 k-points) on 16 vCPUs (AMD EPYC)."]}}